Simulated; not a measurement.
{"formula": "In5Ga2Sn5", "space_group": "C2/m", "property": "Mössbauer parameters", "of": {"nucleus": "119Sn"}, "method": {"name": "r²SCAN", "program": "dft", "known_error": "In our tests its isomer shifts missed 27 measured ones by 0.12 mm/s on average, and its splittings were typically a quarter off, and too large for tin(II)."}, "notes": ["The parameters are for atoms at rest. Velocities are for the γ ray of 23.87 keV. The splitting has the sign of eQVzz, for the excited level's tabulated quadrupole moment Q of −132 mb (Stone, IAEA, INDC(NDS)-0833, 2021). A site's number counts its element's sites in the structure's order.", "The isomer shift is against CaSnO₃ or SnO₂, from the density at the nucleus by a straight line that is fitted to the measured shifts of 27 sites. How well it ranks similar crystals hasn't been tested.", "Spin–orbit coupling is left out, which can move the gradients at and beside In and Sn. In our tests it moved some heavy elements' by next to nothing, and Bi's in Bi₂Se₃ by over half.", "The remaining notes are on the crystal's structure and ground state.", "r²SCAN puts grey tin, the reference for Sn, about 0.1 eV per atom too far below white tin, the metal (against the real difference in Mehl et al., arXiv:2010.07168). So a metal's formation energy can be about 0.1 eV too high for each Sn atom, as our fit to measured intermetallics also finds, with a wide scatter. That changes its energy above the hull only where elemental Sn is a competing phase."], "caution": "The crystal's structure or ground state is in some doubt; see the notes after the results.", "values": {"sites": {"Sn1": {"isomer_shift_mm_per_s": 2.78, "quadrupole_splitting_mm_per_s": -0.15, "Vzz_1e21_V_per_m2": 1.81, "asymmetry": 0.33, "Vzz_axis": "at 52° to its shortest bond (to In)"}, "Sn2": {"isomer_shift_mm_per_s": 2.65, "quadrupole_splitting_mm_per_s": -0.5, "Vzz_1e21_V_per_m2": 5.64, "asymmetry": 0.64, "Vzz_axis": "at 68° to its shortest bond (to Ga)"}, "Sn3": {"isomer_shift_mm_per_s": 2.9, "quadrupole_splitting_mm_per_s": -0.27, "Vzz_1e21_V_per_m2": 3.27, "asymmetry": 0.03, "Vzz_axis": "along its bonds to Ga and Sn"}}, "mean_isomer_shift_mm_per_s": 2.77}, "structure": {"cell": {"a": 15.052, "b": 4.086, "c": 10.778, "beta": 111.96}, "sites": [["In", "2a", 0, 0, 0], ["In", "4i", 0.0731, 0, 0.7579], ["In", "4i", 0.1733, 0, 0.5373], ["Ga", "4i", 0.3506, 0, 0.0082], ["Sn", "2d", 0, 0.5, 0.5], ["Sn", "4i", 0.2446, 0, 0.1918], ["Sn", "4i", 0.3918, 0, 0.7158]], "relaxed_in": "r²SCAN", "starting_structure": "a calculated one from the Alexandria database"}, "ground_state": {"method": "r²SCAN", "program": "dft", "energy_above_hull_meV_per_atom": 128, "magnetic_order": "none"}, "notes_on_the_results": {"notes": ["At Sn1, a coarser mesh of k-points changes the quadrupole splitting by 0.03 mm/s.", "At Sn2, a coarser mesh of k-points changes the quadrupole splitting by 0.06 mm/s.", "At Sn3, a coarser mesh of k-points changes the quadrupole splitting by 0.05 mm/s.", "By Löwdin's projections, Sn1's valence shell holds 1.56 s and 2.32 p electrons, of which the p orbital along the axis of Vzz holds 0.76 electrons, and the two across it 0.78 each on average; Sn2's valence shell holds 1.51 s and 2.33 p electrons, of which the p orbital along the axis of Vzz holds 0.74 electrons, and the two across it 0.80 each on average; Sn3's valence shell holds 1.61 s and 2.25 p electrons, of which the p orbital along the axis of Vzz holds 0.72 electrons, and the two across it 0.77 each on average. These counts move charge from anions to cations, so they compare only between sites with like neighbours, and to about 0.03 electron. In our tests an imbalance of under 0.2 electron followed the gradient poorly. In a few test crystals an s electron was worth about +3.6 mm/s of shift, and a p electron −0.4.", "The remaining notes are on the crystal's structure and ground state.", "The crystal's relaxation moved far from the starting structure.", "Started from a learned potential's guess instead, DFT relaxes the crystal into another form, with space group C2/m and 26.35 Å³ per atom, which is 25 meV per atom lower, and which the energy above the hull doesn't count."]}, "run_times": {"this_property": ["r²SCAN single point with electric field gradients, 2 runs (12 atoms): 14 s (288 k-points) and 29 s (756 k-points) on 16 vCPUs (AMD EPYC).", "r²SCAN single point (12 atoms, 288 k-points): 53 s on 16 vCPUs (AMD EPYC).", "Together these used 26 vCPU-minutes."]}}